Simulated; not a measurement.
{"formula": "XeF3", "space_group": "P2_1/c", "property": "refractive index and optical absorption", "method": {"name": "r²SCAN+rVV10 by independent particles, moved to HSE06's gap, without excitons, local fields, phonons or spin–orbit coupling", "program": "dft", "known_error": "In our tests on three crystals of molecules or rare-gas atoms the refractive index was 6 to 9% too high, partly because their relaxed cells are denser than the measured ones."}, "notes": ["Local fields, which are strong in a molecule or a molecular ion, would lower the index most along its bonds, and can halve the birefringence. If p, d or f levels of Xe form a band edge, spin–orbit coupling mixes them, which can brighten a weak or forbidden transition, though not one that parity forbids, and can shrink the spread between polarisations.", "The onsets rest on HSE06's gap, which is too narrow in such crystals, and leave out excitons, which lower a real edge and so take back much of that error, or reverse it. In our two tests, that gap lay 0.3 and 0.4 eV above the measured edge of absorption.", "Coordinates of k are in the reciprocal axes of the conventional cell.", "The remaining notes are on the crystal's structure and ground state.", "In a crystal of molecules, the gap in r²SCAN+rVV10 was typically 35 to 45% narrower than by G₀W₀ in our tests.", "With spin–orbit coupling a gap in r²SCAN+rVV10 is usually too narrow, so it needn't be nearer the real one than the gap without."], "caution": "Some of these results are doubtful; see the notes after them.", "structure": {"cell": {"a": 6.316, "b": 7.254, "c": 6.182, "beta": 92.58}, "sites": [["Xe", "2a", 0, 0, 0], ["Xe", "2d", 0.5, 0, 0.5], ["F", "4e", -0.0052, 0.0872, 0.6987], ["F", "4e", 0.2874, 0.5979, 0.4741], ["F", "4e", 0.3238, 0.1907, 0.3378]], "relaxed_in": "r²SCAN+rVV10", "starting_structure": "a measured one from the Crystallography Open Database"}, "values": {"refractive_index_at_long_wavelengths": 1.74, "electronic_permittivity": 3.02, "refractive_index_at_589_nm": 1.77, "refractive_index_at_589_nm_by_polarisation": {"along b": 1.69, "at 43° from c": 1.77, "at 45° from a": 1.86}, "birefringence_at_long_wavelengths": 0.156, "birefringence_at_589_nm": 0.167, "abbe_number": 29, "onset_of_direct_absorption_at_1_per_μm_eV": 4.83, "onset_above_band_gap_eV": 0.15, "onset_of_direct_absorption_at_10_per_μm_eV": 6.16, "direct_absorption_at_589_nm_per_μm": 0, "efficiency_of_an_ideal_solar_cell_0.5_μm_thick_by_direct_absorption_percent": 0.0}, "ground_state": {"method": "r²SCAN+rVV10", "program": "dft", "energy_above_hull_meV_per_atom": 3, "magnetic_order": "none"}, "notes_on_the_results": {"notes": ["Every transition is moved up by 1.17 eV, which makes the least direct gap 4.72 eV, as in HSE06. The band gap in HSE06 is 4.68 eV, and without phonons nothing is absorbed between the two.", "The transition across r²SCAN+rVV10's least direct gap, at a point near k = (0.34, 0, 0.39), is weak: its Kane energy 2|p|²/m is 0.03 eV, as a mean over polarisations. The first transition at that point whose mean Kane energy is 1 eV or more lies 1.40 eV higher.", "Some polarisation reaches 1 per μm at 4.78 eV, and at 4.88 eV all of them do, a spread of 0.10 eV. The first polarisation lies nearly perpendicular to the ab plane and the last nearly perpendicular to the bc plane, 69° apart.", "Up to 12 eV, the mean ε₂, smoothed by 0.1 eV, has 6 peaks, of which the lowest in energy and the most prominent are 0.62 at 5.2 eV, 7.4 at 6.4 eV, 7.2 at 7.3 eV and 4.3 at 8.9 eV.", "Spin–orbit coupling, which is left out, narrows the least direct gap by 0.42 eV, and may move the onsets by as much.", "The remaining notes are on the crystal's structure and ground state.", "Its volume ends 9% smaller than in the measured structure from which it began. The calculation leaves out thermal and zero-point expansion."]}, "run_times": {"this_property": ["HSE06 single point with band energies (16 atoms, 3×3×3 k-mesh, bands at 11 k-points): 18 s on 16 vCPUs (AMD EPYC).", "r²SCAN+rVV10 single point with independent-particle optics (16 atoms, 60 k-points, 115 bands, k·p interpolation between the k-points): 55 s on 4 vCPUs (AMD EPYC).", "r²SCAN+rVV10 single point with independent-particle optics (16 atoms, 60 k-points, 1 k-point for the optics, 31 empty bands): 33 s on 4 vCPUs (AMD EPYC).", "Together these used 11 vCPU-minutes."]}}